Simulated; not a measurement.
{"formula": "SbI3", "space_group": "R-3", "property": "relaxed structure and ground state", "method": {"name": "RPBE", "program": "dft", "in_general": "The crystal is relaxed with density functional theory in a plane-wave PAW code, using RPBE, a GGA functional, with spin. DFT starts from a learned potential's guess (PET-MAD or PET-OMat) where that lies near the starting structure, and from the starting structure too where the guess goes far. A few collinear magnetic orders are tried wherever a moment survives, and the relaxation keeps the starting symmetry unless such an order lowers it. All this is at 0 K, for perfectly ordered crystals, without zero-point energy, spin–orbit coupling, a Hubbard U or long-range dispersion forces.", "caveats": ["Spin–orbit coupling, which is left out, may narrow this gap. In our tests on 207 iodides, pooled over methods from PBE and r²SCAN to hybrids and G₀W₀, it took 0.2 eV off the gap in the median, and up to 0.5."]}, "caution": "Some of these results are doubtful; see the notes after them.", "values": {"volume_Å3_per_atom": 77.25, "density_g_per_cm3": 2.7, "formation_energy_eV_per_atom": -0.383, "band_gap_eV": 2.65, "least_direct_gap_eV": 2.65, "magnetic_order": "none"}, "structure": {"cell": {"a": 8.827, "c": 27.472}, "sites": [["Sb", "6c", 0, 0, 0.1984], ["I", "18f", 0.0579, 0.385, 0.9126]], "relaxed_in": "RPBE", "starting_structure": "a measured one from the Crystallography Open Database", "before_relaxation": {"space_group": "R-3", "cell": {"a": 7.48, "c": 20.9}, "sites": [["Sb", "6c", 0, 0, 0.182], ["I", "18f", 0.002, 0.3415, 0.9195]]}}, "measured": ["Measured at an unlisted temperature: a = 7.480 Å and c = 20.900 Å (Zeitschrift für Kristallographie 123, 67, 1966; COD 8104286). The relaxed volume is 83.0% larger. In the measured cell, the relaxed fractional coordinates put every atom within 0.41 Å of its measured place."], "notes_on_the_results": {"notes": ["Relaxed SbI₃: space group R-3, 8 atoms in the primitive cell, 77.25 Å³ per atom, 2.70 g/cm³", "Neighbours: Sb has 3 I at 2.79 Å [SbI₃ trigonal pyramid]. I has 1 Sb at 2.79 Å.", "The strongest bonds, judged by their lengths, form separate SbI₃ groups, and the shortest contact between those is Sb–I at 4.40 Å.", "DFT ends in this structure both from the starting structure and from a learned potential's guess.", "Formation energy: −0.383 eV per atom, from rhombohedral Sb (space group R-3m) and solid I₂ (space group Cmce).", "Magnetism: no moments survive from a start with parallel spins.", "Band gap (RPBE): 2.65 eV, direct, at the zone-boundary point k = (0, 0, 1.5). The conduction bands are as low at Γ, to within 0.01 eV. Spin–orbit coupling, which is left out, may narrow this gap. In our tests on 207 iodides, pooled over methods from PBE and r²SCAN to hybrids and G₀W₀, it took 0.2 eV off the gap in the median, and up to 0.5. Here k is in the reciprocal axes of the conventional cell."], "on_the_method": {"caveats": ["Its layers, chains or molecules are all but unbound in this functional, so its volume probably depends on where the relaxation stopped."]}}, "run_times": {"this_calculation": ["RPBE single point, 2 runs (8 atoms, 3×3×3 k-mesh, spin-polarised): 8 to 9 s each on 4 vCPUs (AMD EPYC).", "RPBE relaxation, unconverged (8 atoms, 3×3×3 k-mesh, 30 steps): 3.3 min on 4 vCPUs (Intel Xeon).", "RPBE relaxation, 3 runs (8 atoms): from 13 s (16 k-points, 2 steps) to 2.1 min (25 k-points, 20 steps) on 4 vCPUs (Intel Xeon), summing to 2.9 min.", "RPBE relaxation (8 atoms, 81 k-points, 9 steps): 25 s on 16 vCPUs (AMD EPYC).", "RPBE single point with band energies, 2 runs (8 atoms, 16 k-points): 7 s (bands at 6 k-points) and 16 s (bands at 39 k-points) on 4 vCPUs (AMD EPYC).", "Together these used 34 vCPU-minutes."]}}